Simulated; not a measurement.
{"formula": "Nd3InS6", "space_group": "Pnnm", "property": "a calculation that gave no result", "of": {"calculation": "the electrons' response", "settings": {"functional": "hse06"}}, "method": {"name": "the electrons' response in HSE06, for the crystal as relaxed in r²SCAN", "program": "our DFT code"}, "notes": ["The remaining notes are on the crystal's structure and ground state.", "Nd is calculated as trivalent, with its 4f electrons held in the core, so their moment and levels are left out. Its PAW file is pslibrary's, regenerated with an added f projector that was set by agreement with VASP.", "The gap in r²SCAN is typically 20 to 30% too narrow, by our tests."], "caution": "The crystal's structure or ground state is in some doubt; see the notes after the results.", "structure": {"cell": {"a": 13.866, "b": 16.783, "c": 3.971}, "sites": [["Nd", "4g", 0.2476, 0.1055, 0], ["Nd", "4g", 0.3116, 0.8539, 0], ["Nd", "4g", 0.4591, 0.2777, 0], ["In", "2a", 0, 0, 0], ["In", "2c", 0, 0.5, 0], ["S", "4g", 0.1107, 0.2522, 0], ["S", "4g", 0.1125, 0.8869, 0], ["S", "4g", 0.182, 0.7138, 0], ["S", "4g", 0.1878, 0.4806, 0], ["S", "4g", 0.4065, 0.5823, 0], ["S", "4g", 0.4791, 0.1025, 0]], "relaxed_in": "r²SCAN", "starting_structure": "a calculated one from the Materials Project"}, "ground_state": {"method": "r²SCAN", "program": "our DFT code", "energy_above_hull_meV_per_atom": 0, "magnetic_order_without_4f_moments": "none"}, "notes_on_the_results": {"notes": ["It was stopped before it finished.", "The remaining notes are on the crystal's structure and ground state.", "The crystal's relaxation moved far from the starting structure.", "The crystal's relaxation began in space group P2_12_12 with 40 atoms in the primitive cell, and ended within 0.03 Å of the higher symmetry of space group Pnnm."]}, "run_times": {"this_calculation": ["Our DFT code, HSE06 single point (40 atoms, 8 k-points): 12 min on 16 vCPUs (AMD EPYC).", "Our DFT code, HSE06 DFPT permittivity and Born charges with their ground state, unfinished (40 atoms, 8 k-points): 5.0 h on 16 vCPUs (AMD EPYC).", "Together these used 83 vCPU-hours."]}}